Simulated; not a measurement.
{"formula": "Ca4AgIn", "space_group": "P2_1/m", "property": "relaxed structure and formation energy", "method": {"name": "r²SCAN", "program": "dft", "known_error": "On alloys and other crystals with few anions or none in our tests, it missed measured formation enthalpies by 0.05 eV per atom and volumes by 1.5% on average. Its competing phases and elements may have used any of our builds. Put on one zero, their energies agreed within 0.13 meV per atom in nine of ten, but about one magnetic run in fifty ended in another state."}, "notes": ["A learned potential took the relaxation's first steps, and DFT finished it. No distortion of lower symmetry was looked for, except any that an order of spins or orbitals brings, so the crystal may be unstable against one.", "The hull is built from a list of measured and predicted phases of these elements, in the same method. Most of those were relaxed by a learned potential and then loosely by DFT, which in a few left the potential's cell as it was.", "In our tests the cohesive energies of 22 transition metals missed by 0.4 eV per atom on average, and a compound carries its elements' errors in proportion.", "The states at the Fermi level are averaged over about 0.1 eV.", "A label such as Ca1 counts that element's sites, in the structure's order.", "The formation energy is relative to fcc Ca, fcc Ag and tetragonal In.", "Our list of phases has no other structure of this formula, so none was compared."], "values": {"formation_energy_eV_per_atom": -0.302, "energy_above_hull_meV_per_atom": 70, "cohesive_energy_eV_per_atom": 2.57, "band_gap_eV": 0.0, "states_at_fermi_level_per_eV_per_atom": 0.67, "unenhanced_sommerfeld_coefficient_mJ_per_K2_per_mol_of_atoms": 1.59, "density_g_per_cm3": 3.37, "volume_Å3_per_atom": 31.48, "magnetic_order": "none", "dimensions_of_bonding": 3, "is_polar": false, "nearest_neighbours_Å": {"Ca–Ag": 2.99, "Ca–In": 3.16}, "neighbours": {"Ca1": "2 Ag at 2.99 and 3.11 Å, 1 In at 3.16 Å and 6 Ca (2 at 3.71, 2 at 3.82 and 2 at 3.91 Å)", "Ca2": "1 Ag at 3.24 Å, 4 In (1 at 3.37, 1 at 3.40 and 2 at 3.73 Å) and 6 Ca (2 at 3.60, 2 at 3.62 and 2 at 3.63 Å)", "Ca3": "2 Ag at 3.13 and 3.27 Å, 3 In (1 at 3.37 and 2 at 3.65 Å) and 8 Ca at 3.51 to 3.91 Å", "Ag": "7 Ca at 2.99 to 3.27 Å", "In": "11 Ca at 3.16 to 3.73 Å"}, "lowest_mixture_of_other_formulas": [{"formula": "Ca5Ag2In", "space_group": "I4/mcm", "share_of_atoms": 0.444, "formation_energy_eV_per_atom": -0.364, "structure_is_from": "Alexandria"}, {"formula": "Ca8In3", "space_group": "P-1", "share_of_atoms": 0.407, "formation_energy_eV_per_atom": -0.423, "structure_is_from": "the Materials Project"}, {"formula": "Ca5Ag3", "space_group": "I4/mcm", "share_of_atoms": 0.148, "formation_energy_eV_per_atom": -0.257, "structure_is_from": "the Materials Project"}], "energy_above_that_mixture_meV_per_atom": 70}, "structure": {"cell": {"a": 5.769, "b": 7.403, "c": 8.99, "beta": 100.32}, "sites": [["Ca", "2e", 0.1526, 0.25, 0.0667], ["Ca", "2e", 0.7817, 0.25, 0.6245], ["Ca", "4f", 0.3148, 0.5131, 0.7344], ["Ag", "2e", 0.6329, 0.25, 0.9548], ["In", "2e", 0.2293, 0.25, 0.4238]], "relaxed_in": "r²SCAN", "before_relaxation": {"source": "a calculated one from the Alexandria database", "space_group": "P2_1/m", "cell": {"a": 5.824, "b": 7.237, "c": 9.113, "beta": 99.17}, "sites": [["Ca", "2e", 0.1608, 0.25, 0.069], ["Ca", "2e", 0.7804, 0.25, 0.6232], ["Ca", "4f", 0.31, 0.5112, 0.7353], ["Ag", "2e", 0.6428, 0.25, 0.9545], ["In", "2e", 0.23, 0.25, 0.4234]]}}, "notes_on_the_results": {"notes": ["No lower state came from starting with parallel or opposed spins. The relaxation ended with a net 0.09 μB in its cell of 12 atoms, which counts as only a trace, so the final run had no spin."]}, "run_times": {"relaxation_and_ground_state": ["The learned potential PET-MAD, first guess at the structure, which DFT may not use (12 atoms): 13 s on 4 vCPUs (AMD EPYC).", "r²SCAN single point, 2 runs (12 atoms): 17 s (90 k-points, light settings) and 45 s (24 k-points, spin-polarised) on 4 vCPUs (AMD EPYC).", "r²SCAN single point, 10 runs (12 atoms): from 11 s to 51 s (both of those: 90 k-points, spin-polarised, light settings) on 16 vCPUs (AMD EPYC), summing to 4.1 min.", "r²SCAN relaxation (12 atoms, 112 k-points, spin-polarised, 5 steps): 67 s on 16 vCPUs (AMD EPYC).", "r²SCAN single point with band energies (12 atoms, 126 k-points, bands at 208 k-points): 23 s on 16 vCPUs (AMD EPYC).", "Together these used 95 vCPU-minutes."]}}